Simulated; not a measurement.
{"formula": "SrSn2Se4", "space_group": "Fdd2", "property": "relaxed structure and ground state", "method": {"name": "HSEsol", "program": "dft", "in_general": "The crystal is relaxed with density functional theory in a plane-wave PAW code, using HSEsol, a hybrid of PBEsol with a quarter of exact exchange at short range, with spin. DFT starts from a learned potential's guess (PET-MAD or PET-OMat) where that lies near the starting structure, and from the starting structure too where the guess goes far. A few collinear magnetic orders are tried wherever a moment survives, and the relaxation keeps the starting symmetry unless such an order lowers it. All this is at 0 K, for perfectly ordered crystals, without zero-point energy, spin–orbit coupling, a Hubbard U or long-range dispersion forces. Here r²SCAN relaxes each crystal first and searches its magnetic orders. HSEsol then relaxes it again on a coarser k-mesh, and its energy is corrected to the usual mesh by the change that r²SCAN shows between the two. In HSE06, where we tested it, that leaves an error of about 2 meV per atom in an insulator, and up to 20 in a metal. Where both functionals give a crystal no moments and a gap of over 0.15 eV, and r²SCAN shows that the coarser mesh displaces its structure, that is corrected in the same way.", "caveats": ["HSEsol keeps HSE06's screening length, which HSE06's authors chose partly by its agreement with 13 solids' measured band gaps, and this crystal may have been among them."]}, "values": {"volume_Å3_per_atom": 29.54, "density_g_per_cm3": 5.15, "formation_energy_eV_per_atom": -0.924, "band_gap_eV": 1.87, "least_direct_gap_eV": 1.9, "magnetic_order": "none"}, "structure": {"cell": {"a": 20.952, "b": 20.928, "c": 15.089}, "sites": [["Sr", "8a", 0, 0, 0], ["Sr", "8a", 0, 0, 0.4731], ["Sr", "16b", 0.0028, 0.2465, 0.9899], ["Sn", "16b", 0.0565, 0.1264, 0.1912], ["Sn", "16b", 0.0839, 0.3776, 0.2719], ["Sn", "16b", 0.1072, 0.3735, 0.777], ["Sn", "16b", 0.1142, 0.1244, 0.7531], ["Se", "16b", 0.0387, 0.374, 0.5903], ["Se", "16b", 0.027, 0.1219, 0.8684], ["Se", "16b", 0.0151, 0.1275, 0.3475], ["Se", "16b", 0.0277, 0.3769, 0.0744], ["Se", "16b", 0.1102, 0.2218, 0.6538], ["Se", "16b", 0.1112, 0.0281, 0.6517], ["Se", "16b", 0.1198, 0.2219, 0.1403], ["Se", "16b", 0.1198, 0.0307, 0.1401]], "relaxed_in": "HSEsol", "starting_structure": "a measured one from the Crystallography Open Database", "before_relaxation": {"space_group": "Fdd2", "cell": {"a": 21.892, "b": 21.893, "c": 13.547}, "sites": [["Sr", "8a", 0, 0, 0], ["Sr", "8a", 0, 0, 0.4948], ["Sr", "16b", 0.0018, 0.2473, 0.9958], ["Sn", "16b", 0.0683, 0.1254, 0.2067], ["Sn", "16b", 0.0741, 0.3748, 0.2785], ["Sn", "16b", 0.1127, 0.3761, 0.7489], ["Sn", "16b", 0.114, 0.1246, 0.7488], ["Se", "16b", 0.0317, 0.3755, 0.6107], ["Se", "16b", 0.0337, 0.1231, 0.8794], ["Se", "16b", 0.0359, 0.127, 0.3844], ["Se", "16b", 0.0369, 0.3743, 0.0979], ["Se", "16b", 0.1205, 0.2153, 0.6332], ["Se", "16b", 0.121, 0.0355, 0.6299], ["Se", "16b", 0.1222, 0.2156, 0.1301], ["Se", "16b", 0.1227, 0.034, 0.1329]]}}, "measured": ["The calculation began from the structure of COD 4000406 (Assoud et al., Chemistry of Materials, 2004, doi:10.1021/cm0499242)."], "notes_on_the_results": {"notes": ["Relaxed SrSn₂Se₄: space group Fdd2, 56 atoms in the primitive cell, 29.54 Å³ per atom, 5.15 g/cm³", "Neighbours: Sr1 and Sr3 have 8 Se at 3.06 to 3.49 Å [SrSe₈ triangular dodecahedron]. Sr2 has 8 Se at 3.05 to 3.61 Å. Sn1 and Sn4 have 4 Se at 2.51 to 2.53 Å [SnSe₄ tetrahedron, angles 103 to 118°]. Sn2 and Sn3 have 4 Se at 2.74 to 3.20 Å [SnSe₄, with angles of 86 to 136°; 2 more Se at 3.64 to 3.72 Å]. Se1, Se4 and Se8 have 2 Sn (1 at 2.51 to 2.52 and 1 at 2.87 to 3.20 Å) and 2 Sr at 3.05 to 3.34 Å. Se2 and Se3 have 2 Sn at 2.51 to 2.77 Å (88 to 104° apart) and 2 Sr at 3.23 to 3.42 Å. Se5 and Se7 have 2 Sn (1 at 2.52 to 2.53 and 1 at 2.83 to 2.89 Å) and 2 Sr at 3.16 to 3.49 Å. Se6 has 2 Sn at 2.53 and 2.82 Å (80° apart) and 2 Sr at 3.21 and 3.61 Å. The shortest Sn–Sn distance is 3.44 Å and Sr–Sn 3.87 Å.", "DFT ends in this structure both from the starting structure and from a learned potential's guess. Those two relaxations were in r²SCAN, from whose result HSEsol went on.", "Formation energy: −0.924 eV per atom, from fcc Sr (space group Fm-3m, ferromagnetic in the lowest state that our search found in HSEsol, unlike the real metal), grey Sn (space group Fd-3m) and trigonal Se (space group P3_121).", "Magnetism: no moments.", "r²SCAN had relaxed the crystal to 31.23 Å³ per atom.", "Band gap (HSEsol): 1.87 eV, indirect, from a point near k = (0.28, 0, 0.32) to a point near k = (0, 0, 0.39). At their nearest, the two edges' k-points lie 0.09 Å⁻¹ apart. The least direct gap is 1.90 eV, at a point near k = (0.11, 0, 0.34). On this structure r²SCAN's gap is 1.54 eV, and its least direct gap is 1.57 eV. Here k is in the reciprocal axes of the conventional cell."]}, "run_times": {"this_calculation": ["The learned potential PET-MAD, first guess at the structure, which DFT may not use (56 atoms): 29 s on 4 vCPUs (AMD EPYC).", "r²SCAN single point, 4 runs (56 atoms): from 37 s to 1.7 min (both of those: 2×2×2 k-mesh, spin-polarised) on 16 vCPUs (AMD EPYC), summing to 4.2 min.", "r²SCAN single point (56 atoms, 2 k-points): 29 s on 4 vCPUs (Intel Xeon).", "r²SCAN relaxation, 3 runs (56 atoms, 2×2×2 k-mesh): from 22 s (2 steps) to 2.1 min (9 steps) on 16 vCPUs, summing to 4.2 min.", "HSEsol relaxation (56 atoms, 2 k-points, 9 steps): 76 min on 32 vCPUs (Intel Xeon).", "r²SCAN single point with band energies, 4 runs (56 atoms, 2×2×2 k-mesh): from 55 s (bands at 14 k-points) to 5.7 min (bands at 60 k-points) on 16 vCPUs, summing to 13 min.", "HSEsol single point with band energies (56 atoms, 4 k-points, bands at 3 k-points): 21 min on 32 vCPUs (AMD EPYC).", "Together these used 58 vCPU-hours."]}}